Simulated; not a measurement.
{"formula": "Hf2Co", "space_group": "Pnma", "property": "relaxed structure and formation energy", "method": {"name": "r²SCAN", "program": "dft", "known_error": "On alloys and other crystals with few anions or none in our tests, it missed measured formation enthalpies by 0.05 eV per atom and volumes by 1.5% on average. Its competing phases and elements may have used any of our builds. Put on one zero, their energies agreed within 0.13 meV per atom in nine of ten, but about one magnetic run in fifty ended in another state."}, "notes": ["A learned potential took the relaxation's first steps, and DFT finished it. No distortion of lower symmetry was looked for, except any that an order of spins or orbitals brings, so the crystal may be unstable against one.", "The values with spin–orbit coupling rest on a further run, with no atom moved. All the others leave it out.", "The hull is built from a list of measured and predicted phases of these elements, in the same method. Most of those were relaxed by a learned potential and then loosely by DFT, which in a few left the potential's cell as it was.", "In our tests the cohesive energies of 22 transition metals missed by 0.4 eV per atom on average, and a compound carries its elements' errors in proportion.", "The states at the Fermi level are averaged over about 0.1 eV.", "A label such as Hf1 counts that element's sites, in the structure's order.", "The formation energy is relative to hcp Hf and ferromagnetic fcc Co (lower in r²SCAN than its usual form).", "r²SCAN puts the magnetic metals Cr, Fe and Co too low in energy beside many of their compounds, so one that has been made can seem unstable, most of all where that element is among its competing phases. In our tests, the formation energies of CoSb, Co₂P, Zr₂Co, HfCo₂, FeGe, FeSi and Cr₃Si lay about 0.1 to 0.2 eV per atom above measured ones, but those of Pt's alloys with Cr or Fe (CrPt₃, FePt, FePt₃ and Fe₃Pt) lay about as far below."], "values": {"formation_energy_eV_per_atom": -0.224, "energy_above_hull_meV_per_atom": 51, "cohesive_energy_eV_per_atom": 6.04, "band_gap_eV": 0.0, "states_at_fermi_level_per_eV_per_atom": 0.73, "unenhanced_sommerfeld_coefficient_mJ_per_K2_per_mol_of_atoms": 1.72, "density_g_per_cm3": 12.86, "volume_Å3_per_atom": 17.9, "magnetic_order": "none", "formation_energy_with_spin_orbit_eV_per_atom": -0.231, "band_gap_with_spin_orbit_eV": 0.0, "states_at_fermi_level_with_spin_orbit_per_eV_per_atom": 0.73, "dimensions_of_bonding": 3, "is_polar": false, "nearest_neighbours_Å": {"Hf–Co": 2.49}, "neighbours": {"Hf1": "5 Co (1 at 2.49, 2 at 2.81 and 2 at 3.27 Å) and 10 Hf at 3.05 to 3.45 Å", "Hf2": "4 Co (1 at 2.53, 1 at 2.63 and 2 at 2.65 Å) and 8 Hf at 3.05 to 3.33 Å", "Co": "9 Hf (7 at 2.49 to 2.81 and 2 at 3.27 Å)"}, "lowest_mixture_of_other_formulas": [{"formula": "HfCo", "space_group": "Pm-3m", "share_of_atoms": 0.667, "formation_energy_eV_per_atom": -0.412, "structure_is_from": "the Materials Project"}, {"formula": "Hf", "share_of_atoms": 0.333}], "energy_above_that_mixture_meV_per_atom": 51}, "measured": ["Measured on CoHf2 (E9_3, Fd-3m): band gap 0 eV (a metal, no gap)."], "structure": {"cell": {"a": 6.307, "b": 4.378, "c": 7.779}, "sites": [["Hf", "4c", 0.0123, 0.25, 0.1713], ["Hf", "4c", 0.1476, 0.25, 0.5856], ["Co", "4c", 0.246, 0.25, 0.9138]], "relaxed_in": "r²SCAN", "before_relaxation": {"source": "a calculated one from the Alexandria database", "space_group": "Pnma", "cell": {"a": 6.339, "b": 4.406, "c": 7.799}, "sites": [["Hf", "4c", 0.0132, 0.25, 0.1716], ["Hf", "4c", 0.1477, 0.25, 0.5851], ["Co", "4c", 0.2461, 0.25, 0.9129]]}}, "notes_on_the_results": {"notes": ["Another structure of this formula, one built by analogy in space group I4/mcm, lies 19 meV per atom above the crystal.", "No lower state came from starting with parallel or opposed spins."]}, "run_times": {"relaxation_and_ground_state": ["The learned potential PET-OMat, first guess at the structure, which DFT may not use (12 atoms): 10 s on 4 vCPUs (AMD EPYC).", "r²SCAN single point, 3 runs (12 atoms): from 25 s (200 k-points, light settings) to 33 s (240 k-points, light settings) on 4 vCPUs (Intel Xeon), summing to 87 s.", "r²SCAN single point, 9 runs: from 6 s (12 atoms, 200 k-points, spin-polarised, light settings) to 2.5 min (24 atoms, 120 k-points, spin-polarised, light settings) on 16 vCPUs, summing to 5.9 min.", "r²SCAN relaxation (12 atoms, 168 k-points, 5 steps): 15 s on 16 vCPUs (AMD EPYC).", "r²SCAN single point with band energies (12 atoms, 200 k-points, bands at 198 k-points): 11 s on 16 vCPUs (AMD EPYC).", "r²SCAN single point with density of states (12 atoms, 108 k-points, 864-point k-mesh for the density of states): 9 s on 16 vCPUs (AMD EPYC).", "r²SCAN+SOC single point with density of states (12 atoms, 108 k-points, 864-point k-mesh for the density of states): 91 s on 16 vCPUs (Intel Xeon).", "Together these used 2.2 vCPU-hours."]}}